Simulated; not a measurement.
{"formula": "IrPd4Zn5", "space_group": "P4/mmm", "property": "relaxed structure and formation energy", "method": {"name": "r²SCAN", "program": "dft", "known_error": "On alloys and other crystals with few anions or none in our tests, it missed measured formation enthalpies by 0.05 eV per atom and volumes by 1.5% on average. Its competing phases and elements may have used any of our builds. Put on one zero, their energies agreed within 0.13 meV per atom in nine of ten, but about one magnetic run in fifty ended in another state."}, "notes": ["A learned potential took the relaxation's first steps, and DFT finished it. No distortion of lower symmetry was looked for, except any that an order of spins or orbitals brings, so the crystal may be unstable against one.", "The values with spin–orbit coupling rest on a further run, with no atom moved. All the others leave it out.", "The hull is built from a list of measured and predicted phases of these elements, in the same method. Most of those were relaxed by a learned potential and then loosely by DFT, which in a few left the potential's cell as it was.", "In our tests the cohesive energies of 22 transition metals missed by 0.4 eV per atom on average, and a compound carries its elements' errors in proportion.", "The states at the Fermi level are averaged over about 0.1 eV.", "A label such as Pd1 counts that element's sites, in the structure's order.", "The formation energy is relative to fcc Ir, fcc Pd (ferromagnetic in r²SCAN, unlike the real metal; the moments lower that metal by about 10 meV per Pd atom) and hcp Zn.", "Our list of phases has no other structure of this formula, so none was compared."], "structure": {"cell": {"a": 3.056, "c": 14.793}, "sites": [["Ir", "1a", 0, 0, 0], ["Pd", "2g", 0, 0, 0.2007], ["Pd", "2g", 0, 0, 0.4001], ["Zn", "1d", 0.5, 0.5, 0.5], ["Zn", "2h", 0.5, 0.5, 0.097], ["Zn", "2h", 0.5, 0.5, 0.2992]], "relaxed_in": "r²SCAN", "before_relaxation": {"source": "a calculated one from the Alexandria database", "space_group": "P4/mmm", "cell": {"a": 3.099, "c": 14.91}, "sites": [["Ir", "1a", 0, 0, 0], ["Pd", "2g", 0, 0, 0.2006], ["Pd", "2g", 0, 0, 0.4002], ["Zn", "1d", 0.5, 0.5, 0.5], ["Zn", "2h", 0.5, 0.5, 0.0972], ["Zn", "2h", 0.5, 0.5, 0.2995]]}}, "values": {"formation_energy_eV_per_atom": -0.526, "energy_above_hull_meV_per_atom": 11, "cohesive_energy_eV_per_atom": 3.61, "band_gap_eV": 0.0, "states_at_fermi_level_per_eV_per_atom": 0.26, "unenhanced_sommerfeld_coefficient_mJ_per_K2_per_mol_of_atoms": 0.61, "density_g_per_cm3": 11.36, "volume_Å3_per_atom": 13.82, "magnetic_order": "none", "formation_energy_with_spin_orbit_eV_per_atom": -0.519, "band_gap_with_spin_orbit_eV": 0.0, "states_at_fermi_level_with_spin_orbit_per_eV_per_atom": 0.27, "dimensions_of_bonding": 3, "is_polar": false, "nearest_neighbours_Å": {"Ir–Zn": 2.59, "Pd–Zn": 2.61}, "neighbours": {"Ir": "8 Zn at 2.59 Å, 2 Pd at 2.97 Å and 4 Ir at 3.06 Å", "Pd1": "8 Zn (4 at 2.61 and 4 at 2.65 Å), 5 Pd (1 at 2.95 and 4 at 3.06 Å) and 1 Ir at 2.97 Å", "Pd2": "8 Zn (4 at 2.62 and 4 at 2.63 Å) and 6 Pd (2 at 2.95 and 4 at 3.06 Å)", "Zn1": "8 Pd at 2.62 Å and 6 Zn (2 at 2.97 and 4 at 3.06 Å)", "Zn2": "4 Ir at 2.59 Å, 4 Pd at 2.65 Å and 6 Zn (1 at 2.87, 1 at 2.99 and 4 at 3.06 Å)", "Zn3": "8 Pd (4 at 2.61 and 4 at 2.63 Å) and 6 Zn (1 at 2.97, 1 at 2.99 and 4 at 3.06 Å)"}, "lowest_mixture_of_other_formulas": [{"formula": "IrPd2Zn3", "space_group": "Cmmm", "share_of_atoms": 0.6, "formation_energy_eV_per_atom": -0.497, "structure_is_from": "our own calculations"}, {"formula": "PdZn", "space_group": "P4/mmm", "share_of_atoms": 0.4, "formation_energy_eV_per_atom": -0.596, "structure_is_from": "the Materials Project"}], "energy_above_that_mixture_meV_per_atom": 11}, "notes_on_the_results": {"notes": ["No lower state came from starting with parallel spins."]}, "run_times": {"relaxation_and_ground_state": ["The learned potential PET-MAD, first guess at the structure, which DFT may not use (10 atoms): 10 s on 4 vCPUs (AMD EPYC).", "r²SCAN single point, 5 runs (10 atoms): from 10 s (64 k-points, spin-polarised) to 20 s (676 k-points) on 4 vCPUs (AMD EPYC), summing to 74 s.", "r²SCAN relaxation (10 atoms, 288 k-points, 5 steps): 25 s on 4 vCPUs (AMD EPYC).", "r²SCAN single point with band energies (10 atoms, 324 k-points, bands at 169 k-points): 11 s on 16 vCPUs (AMD EPYC).", "r²SCAN single point with density of states (10 atoms, 162 k-points, 1,296-point k-mesh for the density of states): 26 s on 4 vCPUs (AMD EPYC).", "r²SCAN+SOC single point with density of states (10 atoms, 162 k-points, 1,296-point k-mesh for the density of states): 26 s on 16 vCPUs (AMD EPYC).", "Together these used 19 vCPU-minutes."]}}